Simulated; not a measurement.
{"series": "Guests put into the same voids of amorphous TaB₂, in which only the guest changes", "guest": "Ru", "host": "amorphous TaB₂", "what": "One extra Ru atom, put in turn into each cell's roomiest void and the roomiest that lies 4.5 Å or more from that, and the lowest way that was found out of the place in which it comes to rest. That can be the site of a host atom, which it has pushed away. These are single hops, often uphill or with neighbours moving too, and not a path across the film.", "method": "Plane-wave PAW DFT in our DFT code, in neutral cells at the host's own lattice, with a Gaussian smearing of 0.1 eV and no vibrational terms. r²SCAN relaxed the atoms to about 0.025 eV/Å, and ran climbing-image elastic bands to 0.06, at the one k-point (¼, ¼, ¼) and without the program's default test that a top has only one unstable direction. Its energies are single points with a search for lower electronic states, on a shifted 2×2×2 mesh, with a smooth cutoff centred on 510 eV, and are extrapolated to no smearing. PBEsol and RPBE have the same structures, scaled to the host's volume in that functional, with no relaxation or search of their own, so a very low barrier can come out negative. They start from r²SCAN's state, or for a foreign guest from V to Ni afresh, with a moment on it.", "search": "The learned potential PET-MAD-S 1.6 let the guest fall, up to six times, to any lower state that it found within 2 Å or behind a barrier under 0.3 eV. It then pulled it in up to 16 directions until it rested in a well 2 Å or more away, and relaxed up to six of those paths. r²SCAN ran up to four of the lowest. From r²SCAN's start, another learned potential then made bands to up to 32 points around the guest, and r²SCAN ran up to three of the lowest. Where r²SCAN met a lower start, both searches proposed again from there, for up to six rounds in all. r²SCAN's lowest band from the last start that moves the guest 1.8 Å or more is given, with any that ends in a well preferred. In 3 of the voids a like guest's result pointed to a much lower path or site, so its path, or its whole structure with this guest in its place, was tried too, with more rounds from any lower start. ", "definitions": "The solution energy is the cell's with the guest, less the host's and that of an atom of the guest's element. Where the host relaxed to a lower state once the guest was taken out, that state is the reference (host_settled_by_eV). The barrier is the path's top over its start, and the top over the element is the sum of those two. Any settling of the glass along the path counts in its top and end. An element's reference is its crystal, relaxed in each functional: hexagonal close-packed Ru. A rate is (kT/h) exp(−barrier/kT), with that prefactor assumed, for a guest that is already at the start. It ignores the hop back, and so is no rate of diffusion. Neighbours lie within 0.45 Å of the sum of the two covalent radii. Charges and volumes are Bader's, and are null where the program warned of unstable basins at or beside the guest, and for Be, whose charges proved erratic. Moments are Hirshfeld's, and in a host that is otherwise no magnet a small one on the cell alone may be an artefact. atoms_near lists those within 3.6 Å of the guest, by their x, y and z from it in Å. band is at the one k-point, and gives each image's distance of the guest from its start in Å, and its energy in eV. Of the other bands, an unfinished one was usually stopped as too high, so its top is no saddle, and one to no well ends under 0.05 eV below its top. band's_warnings are the program's own codes. estimated_change_at_a_relaxed_volume_eV comes from the pressures and the bulk modulus, and isn't included in any value.", "lab_check": "This missed its check. It rests on three loose measurements of Cu's activation energy, with a mark of 25% on average. The last probably includes the energy of solution, and our mean top over the element is 58% under it. We found no value that we could use for amorphous Ta–N, Ta–Si–N, Ti–Si–N, W–N or a carbide. In 32 scored cases in metallic glasses the same barrier was on average 53% off, and too low in all. So these single hops' barriers and rates shouldn't be taken for those of long-range diffusion. No solution energy was checked.", "known_errors": "Sites differ, so in nitrides and carbides a case's mean solution energy has a standard error of about 0.24 eV (34% of its typical size), and its mean barrier one of 0.23 eV (18%). In other hosts those are 0.16 eV (26%) and 0.18 eV (16%). A missed path leaves a barrier too high, and a missed site leaves a solution energy too high and usually its barrier too low. A settling of the glass that no run exposed counts as binding, and leaves a solution energy too low. The later rounds of the search lowered the first round's top by over 0.1 eV in 161 of 791 voids. In 5% of hops the motion across the top is chiefly the host's, so the barrier of the guest's own step may differ. In 15 cases, a search twice as hard from another seed moved 90 solution energies by a mean of 0.24 eV (31% of their mean size): 22 down and 14 up by over 0.1 eV, and at worst by 2.0. It moved 88 barriers by a mean of 0.29 eV (22% of their mean size): 22 down and 24 up by over 0.1 eV, and at worst by 2.5. It moved those 15 cases' mean barriers by a mean of 0.16 eV (12% of their mean size). Going from the one k-point to the mesh moved 1309 barriers of voids and vacancies by a mean of 0.05 eV (5% of their mean size), and a 3×3×3 mesh then moved 16 voids' barriers by a mean of 0.02 eV (1% of their mean size). VASP's r²SCAN, on the same structures, differed from 23 barriers by a mean of 0.005 eV (0.5% of their mean size). The test of a top's order left 13 voids' barriers unchanged, 12 of them in metallic glasses. Three more, in trial cells of nitrides, gave no comparison, as the repeat found a lower start. No larger cell was tried.", "the_host": {"cells": "3 periodic cells with no surface, chosen from four or five for a low energy and no strong Bragg peak, though so small a cell can be partly ordered or demixed. Learned potentials quenched them from the melt (NEP89, under 1 GPa, at about 40 K/ps). The learned PET-MAD-S 1.6 annealed each briefly and kept whichever of 520 or more local disturbances, swaps of unlike atoms among them, lowered it, and r²SCAN relaxed it to about zero stress. Such a glass can still settle further, and a deposited film can be more porous, less pure or crystalline.", "atoms_in_a_cell": {"B": 80, "Ta": 40}, "in_r²SCAN_without_spin": {"density_g_cm3": 11.28, "one_cell's_rough_bulk_modulus_GPa": 250, "states_at_the_Fermi_level_per_eV_and_atom": 0.24, "mean_Bader_charges_e": {"B": -0.72, "Ta": 1.44}}}, "over_the_voids": {"solution_energy_eV": {"count": 6, "mean": {"r²SCAN": -0.27, "PBEsol": -0.47, "RPBE": -0.3}, "r²SCAN's_range": [-1.01, 0.54], "r²SCAN's_standard_error": 0.24, "methods'_agreement_beyond_0.05_eV": {"on_each_member's_sign": {"agree": 6, "disagree": 0}, "on_each_pair's_order": {"agree": 12, "disagree": 1, "too_close_to_tell": 2}}}, "barrier_eV": {"count": 6, "mean": {"r²SCAN": 2.21, "PBEsol": 2.27, "RPBE": 2.08}, "r²SCAN's_range": [1.43, 2.91], "r²SCAN's_standard_error": 0.24, "methods'_agreement_beyond_0.05_eV": {"on_each_member's_sign": {"agree": 6, "disagree": 0}, "on_each_pair's_order": {"agree": 14, "disagree": 0, "too_close_to_tell": 1}}}, "top_over_the_element_eV": {"count": 6, "mean": {"r²SCAN": 1.93, "PBEsol": 1.8, "RPBE": 1.78}, "r²SCAN's_range": [1.35, 2.43], "r²SCAN's_standard_error": 0.17, "methods'_agreement_beyond_0.05_eV": {"on_each_member's_sign": {"agree": 6, "disagree": 0}, "on_each_pair's_order": {"agree": 12, "disagree": 1, "too_close_to_tell": 2}}}}, "voids": [{"cell": 1, "solution_energy_eV": {"r²SCAN": -0.05, "PBEsol": -0.36, "RPBE": -0.13}, "barrier_eV": {"r²SCAN": 2.48, "PBEsol": 2.59, "RPBE": 2.39}, "top_over_the_element_eV": {"r²SCAN": 2.43, "PBEsol": 2.23, "RPBE": 2.26}, "end_over_start_eV": {"r²SCAN": 2.26, "PBEsol": 2.34, "RPBE": 2.21}, "log10_of_the_hop's_rate_per_s": {"100 °C": {"r²SCAN": -20.6, "PBEsol": -22.1, "RPBE": -19.4, "spread": 2.7}, "400 °C": {"r²SCAN": -5.4, "PBEsol": -6.2, "RPBE": -4.7, "spread": 1.5}}, "in_r²SCAN": {"start's_distance_from_the_void_Å": 0.5, "at_the_start": {"neighbours": {"B": {"count": 9, "shortest_Å": 2.1, "mean_Å": 2.28}, "Ta": {"count": 7, "shortest_Å": 2.65, "mean_Å": 3.05}}, "charge_e": -0.09, "volume_Å³": 13.3, "moment_μB": 0.0, "atoms_near": "B -0.91 -0.10 1.89; B -2.05 0.13 0.58; B 1.60 0.75 1.29; B 2.16 -0.39 0.07; B -1.19 1.53 1.19; B 0.51 2.04 0.99; B -1.87 -1.32 -0.60; B 0.12 1.07 -2.15; B 1.56 -2.02 0.16; Ta 1.30 -1.11 -2.03; Ta 1.97 1.80 -0.87; Ta 0.99 -1.48 2.31; Ta -2.33 0.52 -1.93; Ta -0.79 2.86 -0.94; B -0.39 -0.14 -3.25; Ta -0.36 -3.31 -0.38; B -3.41 -0.47 -0.17; Ta -2.24 -2.04 1.71"}, "host_atoms_displaced_over_1_Å_at_the_start": {}, "rise_in_the_cell's_pressure_on_insertion_GPa": 1.7, "estimated_change_at_a_relaxed_volume_eV": {"solution_energy": -0.04, "barrier": -0.07}, "at_the_top": {"neighbours": {"B": {"count": 4, "shortest_Å": 2.11, "mean_Å": 2.2}, "Ta": {"count": 8, "shortest_Å": 2.53, "mean_Å": 3.04}}, "charge_e": -0.58, "volume_Å³": 16.7, "moment_μB": 0.0, "atoms_near": "B 1.02 0.25 1.83; B 1.64 1.27 -0.48; B 0.71 1.87 1.06; B -2.13 0.80 -0.06; Ta -0.50 1.35 -2.08; Ta -0.33 -1.78 1.89; B -2.74 -0.44 1.00; Ta -1.80 -2.29 -0.61; Ta -0.96 1.04 2.71; Ta 0.34 -1.55 -2.74; Ta -1.34 2.85 0.52; B -2.00 -0.86 -2.35; Ta 1.54 -2.82 -0.32; B 1.96 1.71 -2.14; B -2.69 1.65 -1.42; B 0.85 -0.34 3.40; B 1.47 0.45 -3.19; B 2.34 2.50 0.99; Ta 3.04 -0.53 -1.79; B -2.92 1.46 1.46"}, "moving_most_across_the_top": "B, 2.3 Å from the guest", "at_the_end": {"neighbours": {"B": {"count": 6, "shortest_Å": 2.2, "mean_Å": 2.35}, "Ta": {"count": 7, "shortest_Å": 2.58, "mean_Å": 2.97}}, "charge_e": -0.41, "volume_Å³": 16.1, "moment_μB": 0.0}, "jump_Å": 2.28, "neighbours_left_behind": 9, "other_atoms_that_moved_over_1_Å": ["B 2.3", "B 2.1", "B 1.5", "B 1.3"], "band": [[0.0, 0.0], [0.1, 0.5], [1.1, 1.81], [1.3, 1.8], [1.0, 0.8], [1.3, 1.53], [1.6, 2.09], [1.5, 1.54], [1.7, 1.28], [1.9, 2.43], [2.3, 2.23]], "other_bands'_tops_eV": ["3.79", "3.50 (unfinished)", "3.79 (unfinished)", "3.92 (unfinished)"], "moved_with_spin": false, "rise_in_the_cell's_pressure_from_start_to_top_GPa": 1.06}}, {"cell": 1, "solution_energy_eV": {"r²SCAN": -0.14, "PBEsol": -0.62, "RPBE": -0.18}, "barrier_eV": {"r²SCAN": 1.85, "PBEsol": 2.1, "RPBE": 1.78}, "top_over_the_element_eV": {"r²SCAN": 1.71, "PBEsol": 1.48, "RPBE": 1.61}, "end_over_start_eV": {"r²SCAN": 1.07, "PBEsol": 1.45, "RPBE": 1.09}, "log10_of_the_hop's_rate_per_s": {"100 °C": {"r²SCAN": -12.1, "PBEsol": -15.5, "RPBE": -11.2, "spread": 4.3}, "400 °C": {"r²SCAN": -0.7, "PBEsol": -2.6, "RPBE": -0.2, "spread": 2.4}}, "in_r²SCAN": {"start's_distance_from_the_void_Å": 0.7, "at_the_start": {"neighbours": {"B": {"count": 9, "shortest_Å": 2.07, "mean_Å": 2.27}, "Ta": {"count": 6, "shortest_Å": 2.75, "mean_Å": 2.93}}, "charge_e": -0.17, "volume_Å³": 13.2, "moment_μB": 0.0, "atoms_near": "B 1.77 -0.68 0.85; B 0.22 -0.97 1.88; B 0.55 0.41 -2.03; B 0.58 1.91 -0.86; B -1.41 -0.03 1.67; B -2.28 0.15 0.09; B -1.77 -0.90 -1.31; B -0.02 0.81 2.38; B -0.53 -2.17 -1.26; Ta -1.22 2.30 0.90; Ta 2.61 0.51 -1.06; Ta -1.88 -2.11 0.72; Ta -1.49 1.44 -2.07; Ta 1.67 2.10 1.37; Ta 1.23 -2.88 0.09; B 1.53 -0.80 -2.73; B 0.90 -2.46 -2.26; B 3.21 0.04 1.31; B -0.07 -2.60 2.35; B 3.21 -1.45 0.22; B -1.73 1.10 2.95"}, "host_atoms_displaced_over_1_Å_at_the_start": {}, "rise_in_the_cell's_pressure_on_insertion_GPa": 0.87, "estimated_change_at_a_relaxed_volume_eV": {"solution_energy": -0.01, "barrier": -0.08}, "at_the_top": {"neighbours": {"B": {"count": 7, "shortest_Å": 1.97, "mean_Å": 2.34}, "Ta": {"count": 5, "shortest_Å": 2.61, "mean_Å": 2.7}}, "charge_e": -0.49, "volume_Å³": 14.4, "moment_μB": 0.0, "atoms_near": "B -1.78 -0.74 0.42; B 1.23 -1.24 -1.20; B -1.61 1.15 1.00; B 2.35 -0.44 -0.23; B -0.89 -0.88 2.07; B -1.18 1.43 -1.69; Ta 0.52 1.04 2.33; Ta 0.00 2.64 0.01; Ta 1.22 -1.99 1.26; Ta 0.92 0.90 -2.37; B 2.04 1.73 0.53; B 2.48 0.21 1.27; Ta -0.54 -2.60 -1.20; B -3.05 0.36 0.26; B -1.86 -2.33 1.00; B 2.62 -0.63 -1.90; B -1.13 0.70 -3.23"}, "moving_most_across_the_top": "B, 2.4 Å from the guest", "at_the_end": {"neighbours": {"B": {"count": 7, "shortest_Å": 2.04, "mean_Å": 2.26}, "Ta": {"count": 5, "shortest_Å": 2.62, "mean_Å": 2.77}}, "charge_e": -0.26, "volume_Å³": 14.1, "moment_μB": 0.0}, "jump_Å": 2.59, "neighbours_left_behind": 9, "other_atoms_that_moved_over_1_Å": ["B 2.0", "B 1.9", "B 1.5", "B 1.3"], "band": [[0.0, 0.0], [0.2, 0.88], [0.1, 0.87], [0.2, 0.92], [1.1, 1.47], [1.6, 1.19], [1.8, 1.4], [2.1, 1.97], [2.2, 1.48], [2.2, 1.36], [2.6, 1.14]], "other_bands'_tops_eV": ["2.33", "2.37", "3.44 (unfinished)", "3.65 (unfinished)", "4.43 (unfinished)"], "moved_with_spin": false, "rise_in_the_cell's_pressure_from_start_to_top_GPa": 1.69}}, {"cell": 2, "solution_energy_eV": {"r²SCAN": 0.54, "PBEsol": 0.27, "RPBE": 0.46}, "barrier_eV": {"r²SCAN": 1.79, "PBEsol": 2.05, "RPBE": 1.77}, "top_over_the_element_eV": {"r²SCAN": 2.33, "PBEsol": 2.33, "RPBE": 2.23}, "end_over_start_eV": {"r²SCAN": 0.8, "PBEsol": 1.09, "RPBE": 0.83}, "log10_of_the_hop's_rate_per_s": {"100 °C": {"r²SCAN": -11.3, "PBEsol": -14.8, "RPBE": -11.0, "spread": 3.8}, "400 °C": {"r²SCAN": -0.3, "PBEsol": -2.2, "RPBE": -0.1, "spread": 2.1}}, "in_r²SCAN": {"start's_distance_from_the_void_Å": 0.3, "at_the_start": {"neighbours": {"B": {"count": 7, "shortest_Å": 2.06, "mean_Å": 2.2}, "Ta": {"count": 6, "shortest_Å": 2.62, "mean_Å": 2.88}}, "charge_e": -0.58, "volume_Å³": 13.8, "moment_μB": 0.0}, "host_atoms_displaced_over_1_Å_at_the_start": {}, "rise_in_the_cell's_pressure_on_insertion_GPa": 2.28, "estimated_change_at_a_relaxed_volume_eV": {"solution_energy": -0.08, "barrier": -0.15}, "at_the_top": {"neighbours": {"B": {"count": 5, "shortest_Å": 1.93, "mean_Å": 2.18}, "Ta": {"count": 6, "shortest_Å": 2.58, "mean_Å": 2.75}}, "charge_e": -0.63, "volume_Å³": 14.2, "moment_μB": 0.0, "atoms_near": "B 0.26 -0.63 1.81; B -0.60 -1.98 -0.23; B -0.69 1.94 -0.41; B 1.94 0.14 -0.87; Ta 0.39 -0.97 -2.36; Ta -2.59 0.14 -0.32; B -1.21 1.32 -1.96; Ta -1.15 1.37 2.00; Ta 1.95 0.85 1.72; B -1.71 -1.70 -1.48; Ta 1.64 -2.31 0.19; Ta -1.53 -1.96 1.83; B 2.68 1.74 -0.33; B 1.56 -1.62 2.33; B -0.06 -3.06 -1.35; B -2.30 2.40 -0.76; B 2.65 -1.27 -1.76; B -3.00 -0.16 1.93"}, "moving_most_across_the_top": "the guest", "at_the_end": {"neighbours": {"B": {"count": 6, "shortest_Å": 1.98, "mean_Å": 2.21}, "Ta": {"count": 6, "shortest_Å": 2.56, "mean_Å": 2.78}}, "charge_e": -0.46, "volume_Å³": 14.0, "moment_μB": 0.0}, "jump_Å": 2.65, "neighbours_left_behind": 7, "other_atoms_that_moved_over_1_Å": ["B 2.6"], "band": [[0.0, 0.0], [0.1, 0.37], [0.4, 1.21], [1.0, 1.54], [1.4, 1.9], [1.7, 1.81], [1.9, 1.18], [2.1, 1.4], [2.5, 1.93], [2.6, 1.32], [2.6, 1.0]], "other_bands'_tops_eV": ["2.47 (unfinished)", "2.57 (unfinished)", "2.67 (unfinished)"], "moved_with_spin": false, "rise_in_the_cell's_pressure_from_start_to_top_GPa": 1.59}}, {"cell": 2, "took_the_site_of_a_host_atom": "B", "solution_energy_eV": {"r²SCAN": -1.01, "PBEsol": -0.84, "RPBE": -0.94}, "barrier_eV": {"r²SCAN": 2.76, "PBEsol": 2.75, "RPBE": 2.54}, "top_over_the_element_eV": {"r²SCAN": 1.76, "PBEsol": 1.91, "RPBE": 1.6}, "end_over_start_eV": {"r²SCAN": 1.85, "PBEsol": 1.82, "RPBE": 1.73}, "log10_of_the_hop's_rate_per_s": {"100 °C": {"r²SCAN": -24.4, "PBEsol": -24.2, "RPBE": -21.5, "spread": 2.9}, "400 °C": {"r²SCAN": -7.5, "PBEsol": -7.4, "RPBE": -5.9, "spread": 1.6}}, "in_r²SCAN": {"start's_distance_from_the_void_Å": 2.0, "at_the_start": {"neighbours": {"B": {"count": 6, "shortest_Å": 2.16, "mean_Å": 2.39}, "Ta": {"count": 7, "shortest_Å": 2.53, "mean_Å": 2.82}}, "charge_e": -0.48, "volume_Å³": 14.9, "moment_μB": 0.0, "atoms_near": "B -0.01 1.62 -1.43; B 0.18 -1.89 1.02; B 0.94 1.07 1.77; B -2.10 -0.83 1.07; Ta -2.04 1.49 0.24; B -2.34 -0.80 -0.72; B -1.19 -1.94 -1.39; Ta 2.22 -0.95 1.18; Ta 1.27 -1.90 -1.47; Ta -0.56 -0.32 2.70; Ta -1.07 -0.05 -2.57; Ta 1.59 2.46 -0.03; B -1.30 -2.36 1.87; Ta 2.02 0.86 -2.44; B 3.08 -0.70 -0.97; B 3.17 0.88 -0.39; B 1.28 -3.13 0.55"}, "host_atoms_displaced_over_1_Å_at_the_start": {"B": 9}, "rise_in_the_cell's_pressure_on_insertion_GPa": 3.48, "estimated_change_at_a_relaxed_volume_eV": {"solution_energy": -0.19, "barrier": -0.19}, "at_the_top": {"neighbours": {"B": {"count": 5, "shortest_Å": 2.04, "mean_Å": 2.15}, "Ta": {"count": 5, "shortest_Å": 2.54, "mean_Å": 2.85}}, "charge_e": -0.58, "volume_Å³": 16.4, "moment_μB": 0.0, "atoms_near": "B -1.23 -0.83 -1.41; B 0.55 1.93 0.49; B -1.03 -1.73 0.46; B -0.01 -2.01 -1.06; B -1.78 -0.48 1.41; Ta -1.70 1.62 -0.96; Ta 1.90 -1.62 0.47; B 0.38 2.54 -1.12; Ta 2.59 1.20 -0.53; Ta -1.07 1.59 2.26; Ta -0.03 1.13 -3.12; B 0.72 -1.53 3.02; B -1.60 -0.59 3.12; B -3.33 -1.04 0.74"}, "moving_most_across_the_top": "B, 2.0 Å from the guest", "at_the_end": {"neighbours": {"B": {"count": 5, "shortest_Å": 2.11, "mean_Å": 2.19}, "Ta": {"count": 5, "shortest_Å": 2.52, "mean_Å": 2.69}}, "charge_e": -0.74, "volume_Å³": 15.8, "moment_μB": 0.0}, "jump_Å": 3.03, "neighbours_left_behind": 8, "other_atoms_that_moved_over_1_Å": ["B 1.7", "Ta 1.6"], "band": [[0.0, 0.0], [0.1, 0.13], [0.1, 0.64], [0.1, 1.02], [0.2, 0.41], [0.3, 1.45], [1.0, 2.54], [1.6, 2.16], [2.1, 2.83], [2.7, 2.58], [3.0, 2.1]], "other_bands'_tops_eV": ["3.25", "2.98 (unfinished)", "3.48 (unfinished)", "4.21 (unfinished)", "4.02 (unfinished)"], "moved_with_spin": false, "rise_in_the_cell's_pressure_from_start_to_top_GPa": 1.47}}, {"cell": 3, "solution_energy_eV": {"r²SCAN": -0.08, "PBEsol": -0.34, "RPBE": -0.11}, "barrier_eV": {"r²SCAN": 1.43, "PBEsol": 1.26, "RPBE": 1.23}, "top_over_the_element_eV": {"r²SCAN": 1.35, "PBEsol": 0.92, "RPBE": 1.12}, "end_over_start_eV": {"r²SCAN": 0.93, "PBEsol": 0.91, "RPBE": 0.77}, "log10_of_the_hop's_rate_per_s": {"100 °C": {"r²SCAN": -6.5, "PBEsol": -4.1, "RPBE": -3.8, "spread": 2.7}, "400 °C": {"r²SCAN": 2.4, "PBEsol": 3.7, "RPBE": 3.9, "spread": 1.5}}, "in_r²SCAN": {"start's_distance_from_the_void_Å": 0.3, "at_the_start": {"neighbours": {"B": {"count": 7, "shortest_Å": 2.04, "mean_Å": 2.28}, "Ta": {"count": 6, "shortest_Å": 2.6, "mean_Å": 2.82}}, "charge_e": -0.47, "volume_Å³": 14.7, "moment_μB": 0.0, "atoms_near": "B -1.95 -0.48 -0.38; B 1.33 -0.05 1.67; B -0.49 0.25 2.10; B 1.69 -1.32 0.60; B 1.15 -1.59 -1.18; B -1.73 -0.99 1.28; Ta -0.88 0.35 -2.42; B -0.83 2.52 -0.40; Ta 0.86 2.13 1.41; Ta 2.67 0.45 -0.49; Ta -1.05 -2.50 -0.83; Ta -2.36 1.34 1.16; B 1.17 -2.81 0.10; Ta 0.17 -2.07 2.26; B -3.07 0.43 -1.15; B 0.25 -2.07 -2.65; B 1.78 1.11 -2.82; B -0.88 2.71 -2.15; B -0.78 1.78 3.01"}, "host_atoms_displaced_over_1_Å_at_the_start": {}, "rise_in_the_cell's_pressure_on_insertion_GPa": 2.01, "estimated_change_at_a_relaxed_volume_eV": {"solution_energy": -0.06, "barrier": 0.01}, "at_the_top": {"neighbours": {"B": {"count": 6, "shortest_Å": 2.12, "mean_Å": 2.3}, "Ta": {"count": 6, "shortest_Å": 2.6, "mean_Å": 2.86}}, "charge_e": -0.42, "volume_Å³": 15.5, "moment_μB": 0.0, "atoms_near": "B 0.62 0.67 1.91; B 2.03 -0.85 -0.02; B -1.69 0.71 -1.26; B -1.08 -0.87 -1.83; B -1.05 -1.27 1.76; B 2.23 0.22 1.24; Ta 0.34 -2.36 -1.04; Ta -1.33 2.00 1.01; Ta 0.47 0.70 -2.60; Ta -2.57 -1.19 -0.12; Ta 1.38 -1.81 2.00; B 0.35 3.10 -0.62; B 2.57 -1.44 -1.46; Ta 2.02 2.40 1.13; B 0.35 2.14 2.81; B 2.53 -2.49 -0.06; B -1.79 -0.04 -3.10"}, "moving_most_across_the_top": "B, 2.4 Å from the guest", "at_the_end": {"neighbours": {"B": {"count": 5, "shortest_Å": 2.14, "mean_Å": 2.31}, "Ta": {"count": 8, "shortest_Å": 2.6, "mean_Å": 2.92}}, "charge_e": -0.56, "volume_Å³": 15.8, "moment_μB": 0.0}, "jump_Å": 2.13, "neighbours_left_behind": 5, "other_atoms_that_moved_over_1_Å": ["B 1.9", "B 1.4", "B 1.3"], "band": [[0.0, 0.0], [0.2, 0.9], [0.5, 1.17], [0.8, 1.03], [0.9, 1.02], [0.9, 0.89], [1.1, 1.11], [1.3], [1.7, 1.05], [2.0, 0.79], [2.1, 0.67]], "other_bands'_tops_eV": ["2.01 (unfinished)", "2.03 (unfinished)", "2.10 (unfinished)", "2.50 (unfinished)"], "moved_with_spin": false, "rise_in_the_cell's_pressure_from_start_to_top_GPa": -0.12}}, {"cell": 3, "took_the_site_of_a_host_atom": "B", "solution_energy_eV": {"r²SCAN": -0.89, "PBEsol": -0.95, "RPBE": -0.91}, "barrier_eV": {"r²SCAN": 2.91, "PBEsol": 2.89, "RPBE": 2.75}, "top_over_the_element_eV": {"r²SCAN": 2.02, "PBEsol": 1.94, "RPBE": 1.85}, "end_over_start_eV": {"r²SCAN": 2.28, "PBEsol": 2.3, "RPBE": 2.16}, "log10_of_the_hop's_rate_per_s": {"100 °C": {"r²SCAN": -26.5, "PBEsol": -26.1, "RPBE": -24.3, "spread": 2.2}, "400 °C": {"r²SCAN": -8.7, "PBEsol": -8.5, "RPBE": -7.5, "spread": 1.2}}, "in_r²SCAN": {"start's_distance_from_the_void_Å": 2.3, "at_the_start": {"neighbours": {"B": {"count": 4, "shortest_Å": 2.1, "mean_Å": 2.25}, "Ta": {"count": 8, "shortest_Å": 2.57, "mean_Å": 2.94}}, "charge_e": -0.49, "volume_Å³": 15.8, "moment_μB": 0.0, "atoms_near": "B 1.58 1.23 -0.62; B 0.23 0.94 -1.98; B -0.88 -0.33 -2.11; B -0.29 -2.32 0.42; Ta -2.23 1.05 -0.72; Ta 1.33 -2.11 -1.18; B 2.41 -0.09 -1.35; Ta 0.58 -1.45 2.32; B -1.78 -2.02 1.11; Ta 0.75 2.26 1.69; B -2.78 -0.79 0.49; Ta 2.78 -0.03 0.96; Ta -1.81 0.87 2.31; B -1.34 2.72 0.70; Ta -1.91 -2.22 -1.22; Ta 0.21 3.09 -1.05; B 1.57 0.55 2.90"}, "host_atoms_displaced_over_1_Å_at_the_start": {"B": 5}, "rise_in_the_cell's_pressure_on_insertion_GPa": 3.01, "estimated_change_at_a_relaxed_volume_eV": {"solution_energy": -0.13, "barrier": -0.09}, "at_the_top": {"neighbours": {"B": {"count": 5, "shortest_Å": 2.16, "mean_Å": 2.39}, "Ta": {"count": 6, "shortest_Å": 2.5, "mean_Å": 2.85}}, "charge_e": -0.58, "volume_Å³": 17.0, "moment_μB": 0.0}, "moving_most_across_the_top": "the guest", "at_the_end": {"neighbours": {"B": {"count": 5, "shortest_Å": 2.09, "mean_Å": 2.18}, "Ta": {"count": 7, "shortest_Å": 2.52, "mean_Å": 2.92}}, "charge_e": -0.6, "volume_Å³": 16.6, "moment_μB": 0.0}, "jump_Å": 2.37, "neighbours_left_behind": 6, "other_atoms_that_moved_over_1_Å": ["B 2.2", "B 1.2"], "band": [[0.0, 0.0], [0.1, 0.42], [0.1, 1.41], [0.1, 1.12], [0.4, 0.95], [0.4, 1.09], [0.4, 1.16], [0.5, 1.05], [0.8, 1.76], [1.6, 2.8], [2.4, 2.08]], "other_bands'_tops_eV": ["2.86", "4.21 (unfinished)", "4.54 (unfinished)", "4.70 (unfinished)", "4.98 (unfinished)"], "moved_with_spin": false, "rise_in_the_cell's_pressure_from_start_to_top_GPa": 0.9}}], "run_times": ["a search for paths on the learned potential PET-MAD-S 1.6 (121 atoms): 4,480 s on 16 vCPUs (AMD EPYC).", "r²SCAN relaxations and elastic bands in our DFT code, for a guest in a void, 12 runs (121 atoms): 33 to 143 s each on one H200.", "searches for saddles and their ends with a learned potential, and not DFT, 8 runs (121 atoms): 79 to 202 s each on one shared H100.", "searches for lower electronic states, and single points in r²SCAN, PBEsol and RPBE, in our DFT code, 6 runs (120 to 121 atoms): 27 to 80 s each on one H200.", "r²SCAN relaxations and elastic bands in our DFT code, for a guest in a void, 7 runs (121 atoms): 33 to 82 s each on one H100.", "searches for lower electronic states, and single points in r²SCAN, PBEsol and RPBE, in our DFT code, 4 runs (120 to 121 atoms): 40 to 83 s each on one H100.", "a search for paths on the learned potential PET-MAD-S 1.6, 2 runs (121 atoms): 1,389 to 1,527 s each on 4 vCPUs (AMD EPYC).", "r²SCAN relaxation of an element's crystal in our DFT code (2 atoms): 12 s on 8 vCPUs (AMD EPYC).", "PBEsol relaxation of an element's crystal in our DFT code (2 atoms): 9 s on 8 vCPUs (AMD EPYC).", "RPBE relaxation of an element's crystal in our DFT code (2 atoms): 8 s on 8 vCPUs (AMD EPYC)."]}